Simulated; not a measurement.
{"formula": "La4RhGa12", "space_group": "Im-3m", "property": "Bader charges", "method": {"name": "r²SCAN, with Bader's analysis of the density", "program": "our DFT code", "known_error": "In our tests on over 100 crystals, our DFT code's and VASP's mean charges of an element differed by 0.01 e in the median, and by about 0.3 e at most, in perchlorates, where our DFT code's match a calculation with all the electrons."}, "notes": ["Sites are numbered by element in the order of the structure's list, and are given only where an element's atoms differ by 0.05 e or more.", "A Bader charge is not an oxidation state: in a salt it's usually smaller, and in an alloy it also counts how the atoms share the space.", "Our own script averages the atoms' charges, and gives any maximum of the density on a bond between two like atoms of a non-metal or metalloid to those atoms.", "Electrons between the atoms, as in an electride, count as an atom's unless the density has a maximum there."], "values": {"mean_charges_e": {"La": 1.3, "Rh": -0.85, "Ga": -0.36}, "charges_of_unlike_sites_e": {"Ga1": -0.44, "Ga2": -0.28}, "mean_basin_volumes_Å3": {"La": 21.6, "Rh": 22.0, "Ga": 20.1}}, "structure": {"cell": {"a": 8.876}, "sites": [["La", "8c", 0.25, 0.25, 0.25], ["Rh", "2a", 0, 0, 0], ["Ga", "12d", 0.25, 0, 0.5], ["Ga", "12e", 0.2921, 0, 0]], "relaxed_in": "r²SCAN", "starting_structure": "a calculated one from the Alexandria database"}, "ground_state": {"method": "r²SCAN", "program": "our DFT code", "energy_above_hull_meV_per_atom": 97, "magnetic_order": "none"}, "run_times": {"this_property": ["Our DFT code, r²SCAN single point with Bader charges (17 atoms, 7×7×7 k-mesh): 64 s on 4 vCPUs (Intel Xeon)."]}}